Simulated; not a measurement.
{"formula": "LiLa2NbO6", "space_group": "P2_1/c", "property": "lattice thermal conductivity", "of": {"temperature_K": 600}, "method": {"name": "the phonons' Boltzmann equation with three-phonon, four-phonon and isotope scattering, and wave-like tunnelling between branches, on forces from r²SCAN", "program": "The DFT code, phono3py 4.13 and FourPhonon 1.3, with our own scripts for the force constants", "known_error": "In our tests near 300 K, some in PBEsol, crystals that were too anharmonic for this method or had imaginary modes came out at 0.3 to 4 times the measured value."}, "notes": ["The crystal is taken as perfectly ordered, and any mixing of its elements on one kind of site, as in a solid solution, would usually lower the conductivity, and greatly if their masses differ widely.", "Wavevectors q are in the reciprocal axes of the conventional cell.", "The remaining notes are on the crystal's structure and ground state.", "In a wide-gap oxide of Ti, V, Nb, Ta, Mo or W, the gap in r²SCAN is typically 0 to 15% below the measured edge of absorption, by our tests."], "caution": "Some of these results are doubtful; see the notes after them.", "values": {"conductivity_W_per_m_K": null}, "structure": {"cell": {"a": 5.62, "b": 5.776, "c": 9.712, "beta": 125.07}, "sites": [["Li", "2a", 0, 0, 0], ["La", "4e", 0.238, 0.0509, 0.7482], ["Nb", "2d", 0.5, 0, 0.5], ["O", "4e", 0.1677, 0.1901, 0.454], ["O", "4e", 0.2603, 0.7156, 0.4482], ["O", "4e", 0.3531, 0.0311, 0.2596]], "relaxed_in": "r²SCAN", "starting_structure": "a calculated one from the Open Quantum Materials Database"}, "ground_state": {"method": "r²SCAN", "program": "dft", "energy_above_hull_meV_per_atom": 5, "magnetic_order": "none"}, "notes_on_the_results": {"notes": ["The conductivity isn't settled, since at 600 K the calculated widths of its phonons are on average 13.0% of their frequencies, and we trust this perturbation theory only up to 8%. The fitted force constants give no imaginary phonon.", "The solution itself came to 1.40 W/(m K), as a mean over directions. That and the figures below may be far off, and count as no values. In our tests, crystals that were too anharmonic mostly came out at 0.4 to 0.9 times their measured conductivities, but CuI at 4 times. The force constants were fitted to the forces in 70 randomly displaced supercells, with Born charges found by perturbation theory with r²SCAN.", "By direction, the solution came to 1.49 W/(m K) along a, 1.23 along b and 1.47 along c.", "The heat capacity is 3.03 MJ/(m³ K). In displacements as large as classical thermal motion's, the cubic forces are 21% of the harmonic ones. The strongest bonds set that figure, which says little of a loosely held atom. Over all the modes, most of which carry little heat, the phonons' widths are on average 13.0% of their frequencies. Four-phonon collisions make 14% of the scattering of those that carry the heat.", "Half of the heat is carried by phonons below 50 cm⁻¹, and nine tenths below 359, in a spectrum that reaches 718 and whose widest gap runs from 668 to 711. Half is carried by free paths of over 8.0 nm, in modes that hold 0.48% of the heat capacity. Half is carried by phonons that are faster than 2.5 km/s, and half by those that live longer than 2.2 ps. These medians follow whichever modes still carry the heat, so more scattering can raise them.", "By frequency, in steps of 100 cm⁻¹ from zero, the shares of the heat are 77, 8, 2, 4, 2 and 5%, with 1% above 600. By branch, counted from the lowest at each wavevector, the first 6 carry 21, 28, 19, 3, 3 and 1%, and the other 54 together 24%.", "These are the 8 modes with the largest shares of the heat on this mesh of 315 wavevectors, each with its number of equivalent wavevectors, its frequency, speed and lifetime, and their joint share: branch 3 at q = (1/9, 0, −1/5), ×2, 42 cm⁻¹, 5.3 km/s, 5.8 ps, 4.1%; branch 2 at q = (0, 1/7, 0), ×2, 29 cm⁻¹, 3.4 km/s, 10 ps, 3.4%; branch 3 at q = (1/9, 0, 0), ×2, 46 cm⁻¹, 5.3 km/s, 4.4 ps, 3.2%; branch 2 at q = (0, 0, 1/5), ×2, 30 cm⁻¹, 3.4 km/s, 10 ps, 3.0%; branch 2 at q = (1/9, 1/7, −1/5), ×4, 36 cm⁻¹, 3.1 km/s, 5.6 ps, 2.5%; branch 1 at q = (0, 0, 1/5), ×2, 27 cm⁻¹, 3.2 km/s, 9.3 ps, 2.5%; branch 2 at q = (1/9, 0, −1/5), ×2, 23 cm⁻¹, 3.0 km/s, 10 ps, 2.4%; branch 3 at q = (1/9, 1/7, −1/5), ×4, 57 cm⁻¹, 4.7 km/s, 2.2 ps, 2.3%. The modes nearest Γ also stand for the longer waves that the mesh misses, so their shares, and those of the lowest frequencies, depend on the mesh.", "It would be 9% higher without four-phonon scattering, the same with one isotope of each element, and the same by relaxation times, which treat every collision as resisting the flow. Tunnelling between modes gives 51% of it, or 0.71 W/(m K), which is left out of the shares of the heat above. Our own correction for the longest sound waves, which phono3py's mesh samples poorly, gives 9% of the conductivity. In grains of 100 nm, whose walls scatter every phonon, it is 1.32 W/(m K), or 94% as much. That includes 0.71 W/(m K) of tunnelling, which was calculated again with the walls' scattering added to the modes' widths. Of the heat in those grains, tunnelling aside, half is carried below 55 cm⁻¹ and nine tenths below 382, and the lowest three branches carry 65%. With tunnelling, the conductivity within such a grain is 1.40 W/(m K) along a, 1.17 along b and 1.38 along c. Tunnelling isn't calculated again for the mean values without four-phonon scattering and with one isotope of each element, but is held at 0.71 W/(m K).", "By the fitted force constants, the lowest optical mode at Γ is 71 cm⁻¹, with 67% of its kinetic energy on La and 23% on Nb; and the lowest mode of the waves that double the cell, at q = (1/2, 1/2, 1/2), is 54 cm⁻¹, with 76% of its kinetic energy on La and 14% on Nb. A mode can be low because its atoms are heavy, so these shares needn't show which atom is held most loosely.", "At 600 K its phonons are strongly damped. Heat then also shifts their frequencies, which is left out, and can change the value by a third or more.", "A separate calculation of its harmonic spectrum, by frozen waves, found no imaginary mode at its own wavevectors."]}, "run_times": {"this_property": ["Drawing of randomly displaced supercells: 4 s on 4 vCPUs (AMD EPYC).", "r²SCAN single point, 35 runs: from 8 s (60 atoms, 6 k-points) to 27 s (100 atoms, 6 k-points) on 16 vCPUs, summing to 9.9 min.", "r²SCAN single point, 38 runs: from 17 s (60 atoms, 6 k-points) to 94 s (100 atoms, 4 k-points) on 4 vCPUs, summing to 25 min.", "r²SCAN single point (100 atoms, 9 k-points): 3 s on one H100 GPU.", "r²SCAN DFPT permittivity and Born charges with their ground state (20 atoms, 36 k-points, further k-points of its own for the field's response): 15 s on 4 vCPUs (AMD EPYC 9R45).", "phono3py and FourPhonon, phonon Boltzmann transport with three-phonon scattering and randomly sampled four-phonon processes, after a fit of force constants to given forces (20 atoms, 315 three-phonon q-points): 5.9 min on 16 vCPUs (AMD EPYC).", "Together these used 5.9 vCPU-hours and 3 s of an H100."]}}